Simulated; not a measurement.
{"formula": "Cs2RbMgH5", "space_group": "Immm", "property": "relaxed structure and formation energy", "method": {"name": "r²SCAN", "program": "dft", "known_error": "On compounds other than oxides and halides in our tests, it missed measured formation enthalpies by 0.06 eV per atom and volumes by 1.6% on average. Its competing phases and elements may have used any of our builds. Put on one zero, their energies agreed within 0.13 meV per atom in nine of ten, but about one magnetic run in fifty ended in another state."}, "notes": ["A learned potential took the relaxation's first steps, and DFT finished it. No distortion of lower symmetry was looked for, except any that an order of spins or orbitals brings, so the crystal may be unstable against one.", "The hull is built from a list of measured and predicted phases of these elements, in the same method. Most of those were relaxed by a learned potential and then loosely by DFT, which in a few left the potential's cell as it was.", "The formation energy leaves out zero-point energy, which matters with so much hydrogen.", "A label such as H1 counts that element's sites, in the structure's order.", "The formation energy is relative to bcc Cs, bcc Rb, hcp Mg and H₂ molecules.", "Our list of phases has no other structure of this formula, so none was compared.", "The gap in r²SCAN is typically 20 to 30% too narrow, by our tests."], "structure": {"cell": {"a": 4.16, "b": 6.463, "c": 14.085}, "sites": [["Cs", "4i", 0, 0, 0.2884], ["Rb", "2b", 0, 0.5, 0.5], ["Mg", "2d", 0.5, 0, 0.5], ["H", "2c", 0.5, 0.5, 0], ["H", "8l", 0, 0.281, 0.1034]], "relaxed_in": "r²SCAN", "before_relaxation": {"source": "a calculated one from the Alexandria database", "space_group": "Immm", "cell": {"a": 4.175, "b": 6.481, "c": 14.043}, "sites": [["Cs", "4i", 0, 0, 0.2891], ["Rb", "2b", 0, 0.5, 0.5], ["Mg", "2d", 0.5, 0, 0.5], ["H", "2c", 0.5, 0.5, 0], ["H", "8l", 0, 0.2808, 0.1042]]}}, "values": {"formation_energy_eV_per_atom": -0.282, "energy_above_hull_meV_per_atom": 34, "cohesive_energy_eV_per_atom": 2.0, "band_gap_eV": 2.52, "gap_is_direct": false, "least_direct_gap_eV": 2.84, "density_g_per_cm3": 3.34, "volume_Å3_per_atom": 21.04, "magnetic_order": "none", "dimensions_of_bonding": 3, "is_polar": false, "nearest_neighbours_Å": {"Mg–H": 2.03, "Cs–H": 2.94, "Rb–H": 3.12}, "neighbours": {"Cs": "7 H (4 at 2.94, 1 at 2.98 and 2 at 3.18 Å)", "Rb": "10 H (8 at 3.12 and 2 at 3.23 Å)", "Mg": "6 H (4 at 2.03 and 2 at 2.08 Å) [MgH₆ octahedron]", "H1": "2 Mg at 2.08 Å (180° apart), 2 Cs at 2.98 Å and 2 Rb at 3.23 Å", "H2": "1 Mg at 2.03 Å, 3 Cs (2 at 2.94 and 1 at 3.18 Å) and 2 Rb at 3.12 Å"}, "shortest_distances_of_other_pairs_Å": {"Cs–Mg": 3.63, "Rb–Mg": 3.84, "Cs–Cs": 3.99}, "lowest_mixture_of_other_formulas": [{"formula": "Cs3MgH5", "space_group": "I4/mcm", "share_of_atoms": 0.667, "formation_energy_eV_per_atom": -0.318, "structure_is_from": "the Materials Project"}, {"formula": "Rb2MgH4", "space_group": "I4/mmm", "share_of_atoms": 0.259, "formation_energy_eV_per_atom": -0.327, "structure_is_by_analogy": true}, {"formula": "RbH", "space_group": "Fm-3m", "share_of_atoms": 0.074, "formation_energy_eV_per_atom": -0.257, "structure_is_from": "the Materials Project"}], "energy_above_that_mixture_meV_per_atom": 34}, "notes_on_the_results": {"notes": ["Through its 6 H, Mg shares corners with 2 Mg (Mg–H–Mg 180°). That count leaves out Cs and Rb.", "No moments survive from a start with parallel spins.", "The band gap is indirect, from Γ to the zone-boundary point k = (0, 0, 1). The least direct gap lies at a point near k = (0.25, 0, 0). Here k is in the reciprocal axes of the conventional cell."]}, "run_times": {"relaxation_and_ground_state": ["The learned potential PET-MAD, first guess at the structure, which DFT may not use (9 atoms): 9 s on 4 vCPUs (AMD EPYC).", "r²SCAN single point, 2 runs (9 atoms): 6 s (48 k-points, spin-polarised) and 7 s (240 k-points) on 4 vCPUs (AMD EPYC).", "r²SCAN relaxation (9 atoms, 48 k-points, 5 steps): 6 s on 4 vCPUs (AMD EPYC).", "r²SCAN single point with band energies, 3 runs (9 atoms, 48 k-points): from 5 s (bands at 16 k-points) to 8 s (bands at 78 k-points) on 4 vCPUs, summing to 19 s.", "Together these used 3.1 vCPU-minutes."]}}